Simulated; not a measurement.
{"formula": "Na3Zn2PdO6", "space_group": "C2/m", "property": "magnetic ground state among collinear orders", "method": {"name": "r²SCAN", "program": "dft", "known_error": "On oxides and halides that come out as metals without a U in our tests, it told rightly whether a magnet has a net moment or is an antiferromagnet in 25 of 44, and gave moments to 32 of 38 that have no magnetic order. Its competing phases and elements may have used any of our builds. Put on one zero, their energies agreed within 0.13 meV per atom in nine of ten, but about one magnetic run in fifty ended in another state."}, "notes": ["The moments are spins alone, and a site's is that within a sphere whose radius is about 0.4 of its atom's shortest bond.", "A label such as O1 counts that element's sites, in the structure's order.", "Without a U, r²SCAN can turn an insulating oxide or halide with moments into a metal.", "r²SCAN can give a metal moments that are too large, or that the real one lacks, and can choose the wrong order."], "caution": "Some of these results are doubtful; see the notes after them.", "values": {"magnetic_order": "ferromagnetic", "kind_of_order_is_decided_in_this_method": false, "net_moment_μB_per_formula_unit": 1.0, "magnetisation_T": 0.091, "site_moments_μB": {"Zn": 0.06, "Pd": 0.14, "O1": 0.13, "O2": 0.11}, "spin_polarisation_at_fermi_level_percent": -99, "whole_band_gap_of_the_insulating_spin_eV": 2.3, "list_of_orders": [{"order": "parallel spins", "energy_meV_per_magnetic_atom": 0}, {"order": "no moments", "energy_meV_per_magnetic_atom": 44}]}, "structure": {"cell": {"a": 5.321, "b": 9.208, "c": 5.542, "beta": 108.84}, "sites": [["Na", "2a", 0, 0, 0], ["Na", "4g", 0, 0.3302, 0], ["Zn", "4h", 0, 0.1669, 0.5], ["Pd", "2d", 0, 0.5, 0.5], ["O", "4i", 0.2492, 0, 0.7037], ["O", "8j", 0.2279, 0.3401, 0.7056]], "relaxed_in": "r²SCAN", "starting_structure": "a calculated one from the Alexandria database"}, "ground_state": {"method": "r²SCAN", "program": "dft", "energy_above_hull_meV_per_atom": 18}, "notes_on_the_results": {"notes": ["A rougher run with slight opposed spins ended close enough in energy to parallel spins that those may not be the lowest, so the kind of order isn't decided.", "By their coarse meshes of k-points, the list's energies can be several meV off.", "The polarisation is averaged over about 0.1 eV, and is negative since it favours the minority spin.", "This is the lowest state found from six collinear starts. The list's distances and energies, per Pd, are from rougher runs with fewer k-points, on the structure relaxed from parallel spins. With the full k-points, and relaxed only where that promised a gain, the best other state lies 44 meV per Pd higher. One rougher run, whose opposed spins are slight within the atomic spheres, ended 17.1 meV per Pd above parallel spins, and isn't counted among the other states. So parallel spins may lead by less or not at all.", "The ground state's Fermi level lies about 0.3 eV below a gap of about 1.9 eV, with 1 hole between them for every 12 atoms. It is a half-metal, with its gap in the majority spin."]}}